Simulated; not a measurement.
{"material": "amorphous La₄₇Ga₂₉W₁₄Si₁₀ oxide", "family": "optical oxide films and glasses", "design": {"base": "La", "second": "Ga", "second_percent": 29, "third": "W", "third_percent": 14, "fourth": "Si", "fourth_percent": 10}, "nominal_atomic_percent": {"Ga": 10.51, "La": 17.03, "O": 63.77, "Si": 3.62, "W": 5.07}, "method": "One cell of this glass, which learned potentials quenched from the melt and DFT then relaxed. One cell's values scatter about the glass's. Springs kept the hot anions from pairing. So fast a quench leaves more disorder than a real glass has, and the composition may really crystallise or unmix. VASP then calculated the cells in r²SCAN+rVV10 at one k-point, without spin. A cell counts as relaxed if no force is over 0.15 eV/Å. A learned potential proposes how the ions follow a strain or a field, and directions in which it slides are pinned. That can leave one cell's modulus a fifth too high. The moduli are Voigt's averages, an upper bound. Neighbours are counted within 1.32 times the cation's usual distance to its three nearest anions, and their means are over the cations. The mean bond length averages each kind of bond's median. The formation energy is from the elements' crystals and molecules, whose runs had their own cutoff and k-meshes, with no correction. The electrons' responses are plain r²SCAN's. The spectrum is of independent electrons on a finer mesh, with the empty bands raised by HSE06's shift. Tauc's line is fitted where α is 30,000 to 200,000 per cm, and no gap is given where it ends well below the cells' lowest transitions. The index is at 633 nm, from ε∞ in a finite field, with that spectrum's dispersion.", "check_against_measurements": {"summary": "Against measurements on dense films and bulk glasses of oxides and oxynitrides, this method's mean error, and its root-mean-square error in a change, were: density 1% low and 5% (45 cases); Young's modulus 18% low and 21% (29 cases); index 1% high and 3% (34 cases); dielectric constant κ 3% low and 37% (76 cases); Tauc gap 13% low and 23% (31 cases, and 1 with no value). Over amorphous materials of all sorts, they were 1% high and 2% for 50 bond lengths, and 1% high and 13% for 53 coordination numbers. No formation energy or thermal conductivity was compared.", "properties": {"density": {"bar": "met", "least_change_taken_as_resolved": "12%"}, "Young's modulus": {"bar": "missed, with an error in a change of 21% (23% among films), against a bar of 11% and 64% for predicting no change", "least_change_taken_as_resolved": "26%"}, "refractive index": {"bar": "missed, with an error in a change of 4.1% among films, against a bar of 3.5% and 19% for predicting no change", "least_change_taken_as_resolved": "7%"}, "dielectric constant κ": {"bar": "missed, with an error in a change of 37% (45% among films), against a bar of 15% and 90% for predicting no change", "least_change_taken_as_resolved": "57%"}, "Tauc gap": {"bar": "missed, with an error in a change of 23%, against a bar of 9% and 39% for predicting no change", "least_change_taken_as_resolved": "26%"}, "mean bond length": {"bar": "missed, with an error in a change of 2.7% among films, against a bar of 2% and 22% for predicting no change", "least_change_taken_as_resolved": "4%"}, "mean coordination number": {"bar": "missed, with an error in a change of 13% (15% among films), against a bar of 10% and 69% for predicting no change", "least_change_taken_as_resolved": "17%"}}}, "known_limit": "In the comparison with measurements, five of nine films with much La or Zr had a calculated κ of 1.6 to 1.8 times the measured one, though two of LaLuO₃ had a third too little. So a rise in κ that comes from adding either may not be real.", "atoms_in_the_cell": {"Ga": 11, "La": 17, "O": 65, "Si": 4, "W": 5}, "density_g_per_cm3": 5.784, "youngs_modulus_gpa": 55.702, "mean_coordination": 5.622, "mean_bond_length_angstrom": 2.214, "formation_energy_ev_per_atom": -2.99, "static_dielectric_constant": 16.715, "refractive_index": 1.94, "tauc_gap_ev": 4.207, "bulk_modulus_gpa": 58.058, "shear_modulus_gpa": 20.783, "electronic_dielectric_constant": 3.648, "hse06_gap_between_levels_at_gamma_ev": 4.722, "failures": [], "structure_from_the_learned_potential": {"cubic_cell_side_angstrom": 11.48, "positions_angstrom": {"Ga": [[5.451, 1.533, 10.736], [8.974, 5.431, 6.077], [5.158, 11.172, 5.489], [6.133, 4.913, 5.541], [10.477, 4.264, 9.095], [3.608, 4.537, 3.596], [8.744, 3.273, 4.189], [2.057, 8.131, 9.623], [2.937, 1.53, 3.667], [6.547, 7.584, 10.198], [9.87, 7.76, 4.326]], "La": [[7.602, 2.191, 7.363], [10.707, 9.718, 11.293], [6.302, 1.614, 3.081], [8.605, 10.963, 5.471], [7.579, 5.735, 2.14], [0.447, 3.694, 5.452], [8.709, 2.452, 11.091], [4.871, 10.227, 8.636], [10.477, 8.133, 7.696], [0.797, 10.042, 4.257], [3.411, 7.432, 6.259], [0.118, 4.301, 1.562], [0.958, 1.717, 10.456], [6.177, 8.638, 3.863], [5.675, 4.521, 9.392], [3.847, 6.904, 0.99], [2.93, 10.547, 1.063]], "O": [[10.191, 9.266, 5.367], [0.32, 8.664, 9.501], [9.65, 0.244, 10.32], [8.091, 9.948, 0.802], [3.142, 8.6, 8.231], [10.876, 1.81, 1.151], [3.921, 5.616, 8.147], [1.472, 7.836, 5.044], [0.306, 4.456, 7.853], [2.826, 0.252, 8.334], [2.204, 5.08, 6.402], [7.847, 4.743, 10.871], [8.296, 7.621, 3.453], [2.345, 8.581, 2.586], [10.737, 0.51, 4.478], [1.083, 11.089, 11.277], [9.923, 5.987, 9.544], [7.791, 1.876, 4.963], [9.26, 9.409, 9.203], [2.835, 8.597, 11.194], [1.774, 1.318, 5.741], [6.718, 0.96, 0.576], [2.018, 3.045, 0.637], [7.158, 10.948, 9.824], [1.998, 0.142, 3.009], [0.223, 1.346, 8.128], [8.782, 0.08, 7.743], [2.569, 3.358, 9.005], [7.812, 5.043, 4.648], [9.758, 5.731, 0.83], [8.168, 6.531, 7.336], [8.162, 7.341, 10.995], [5.747, 9.082, 10.88], [1.709, 6.23, 9.434], [0.542, 5.429, 3.763], [10.332, 6.556, 5.676], [5.477, 10.28, 1.77], [6.61, 10.911, 4.267], [6.599, 2.312, 9.591], [2.291, 3.257, 3.798], [4.452, 1.102, 4.572], [11.254, 7.959, 3.073], [9.091, 3.115, 8.872], [5.879, 6.784, 5.917], [4.005, 1.834, 1.954], [4.512, 3.053, 11.15], [10.481, 2.904, 3.45], [3.971, 4.504, 1.74], [6.349, 4.156, 7.158], [4.593, 11.429, 10.771], [7.857, 3.403, 2.47], [1.566, 6.246, 1.569], [5.363, 6.319, 10.741], [5.218, 4.065, 4.256], [7.454, 8.85, 6.149], [8.663, 0.694, 2.589], [6.243, 7.952, 8.378], [3.203, 6.307, 3.829], [5.87, 0.16, 7.094], [5.752, 7.083, 2.264], [4.401, 9.479, 5.536], [10.979, 3.536, 10.731], [10.957, 10.74, 2.167], [9.558, 3.7, 6.003], [0.816, 10.279, 6.814]], "Si": [[8.985, 5.934, 10.878], [3.579, 3.104, 1.015], [8.698, 10.932, 9.228], [6.96, 7.561, 6.957]], "W": [[6.533, 10.512, 0.315], [2.224, 4.925, 8.259], [1.414, 7.013, 3.287], [10.386, 0.902, 2.691], [1.433, 0.411, 7.247]]}}, "structure_relaxed_by_dft": {"cubic_cell_side_angstrom": 11.429, "positions_angstrom": {"Ga": [[5.417, 1.527, 10.664], [8.931, 5.376, 6.076], [5.132, 11.12, 5.475], [6.122, 4.875, 5.467], [10.414, 4.23, 9.047], [3.594, 4.524, 3.565], [8.717, 3.252, 4.133], [2.034, 8.089, 9.598], [2.865, 1.538, 3.648], [6.564, 7.566, 10.146], [9.823, 7.715, 4.326]], "La": [[7.571, 2.166, 7.327], [10.595, 9.625, 11.283], [6.264, 1.594, 3.053], [8.581, 10.909, 5.431], [7.566, 5.729, 2.084], [0.446, 3.675, 5.433], [8.647, 2.437, 11.112], [4.827, 10.177, 8.611], [10.418, 8.064, 7.692], [0.808, 9.995, 4.268], [3.422, 7.371, 6.251], [0.149, 4.265, 1.545], [0.87, 1.668, 10.409], [6.134, 8.595, 3.844], [5.675, 4.515, 9.328], [3.855, 6.887, 0.96], [2.873, 10.525, 1.081]], "O": [[10.161, 9.221, 5.36], [0.284, 8.585, 9.502], [9.612, 0.247, 10.286], [8.057, 9.901, 0.814], [3.105, 8.569, 8.194], [10.85, 1.787, 1.13], [3.918, 5.591, 8.118], [1.473, 7.798, 5.058], [0.312, 4.446, 7.814], [2.834, 0.281, 8.317], [2.219, 5.044, 6.362], [7.863, 4.743, 10.846], [8.25, 7.587, 3.437], [2.329, 8.597, 2.605], [10.697, 0.512, 4.496], [1.042, 11.004, 11.23], [9.907, 5.985, 9.475], [7.729, 1.889, 4.924], [9.176, 9.346, 9.172], [2.831, 8.583, 11.155], [1.826, 1.329, 5.68], [6.678, 0.969, 0.586], [2.001, 3.024, 0.58], [7.113, 10.918, 9.796], [1.8, 0.261, 2.933], [0.222, 1.388, 8.049], [8.752, 0.07, 7.701], [2.565, 3.301, 8.964], [7.812, 5.013, 4.591], [9.787, 5.75, 0.833], [8.123, 6.491, 7.328], [8.175, 7.341, 10.971], [5.71, 9.03, 10.838], [1.711, 6.18, 9.421], [0.513, 5.428, 3.762], [10.291, 6.512, 5.684], [5.43, 10.23, 1.786], [6.582, 10.87, 4.246], [6.579, 2.31, 9.537], [2.237, 3.28, 3.735], [4.392, 1.048, 4.504], [11.205, 7.938, 3.064], [9.033, 3.081, 8.843], [5.865, 6.75, 5.857], [3.962, 1.821, 1.929], [4.512, 3.065, 11.086], [10.467, 2.889, 3.428], [3.933, 4.501, 1.709], [6.359, 4.148, 7.099], [4.571, 11.358, 10.753], [7.853, 3.395, 2.385], [1.58, 6.228, 1.569], [5.403, 6.278, 10.721], [5.202, 3.988, 4.205], [7.434, 8.82, 6.122], [8.658, 0.713, 2.585], [6.188, 7.913, 8.328], [3.206, 6.299, 3.824], [5.835, 0.177, 7.084], [5.718, 7.033, 2.268], [4.371, 9.427, 5.538], [10.905, 3.532, 10.702], [10.871, 10.628, 2.17], [9.525, 3.648, 5.982], [0.835, 10.254, 6.788]], "Si": [[9.003, 5.934, 10.833], [3.556, 3.095, 0.982], [8.654, 10.885, 9.193], [6.929, 7.526, 6.917]], "W": [[6.487, 10.469, 0.322], [2.218, 4.877, 8.229], [1.412, 6.991, 3.289], [10.398, 0.879, 2.686], [1.458, 0.444, 7.201]]}}, "run_times": ["melt and quench on the learned potential PET-MAD-S 1.6 (with VASP's single points, to correct its pressure), 6 runs (97 to 102 atoms): 5,119 to 8,809 s each on 4 vCPUs (AMD EPYC, Intel Xeon).", "r²SCAN+rVV10 relaxation in VASP, 6 runs (97 to 102 atoms): 1,528 to 4,637 s each on 16 vCPUs (AMD EPYC).", "r²SCAN response to a field in VASP, 4 runs (99 to 102 atoms): 4,231 to 8,732 s each on 16 vCPUs (AMD EPYC).", "r²SCAN+rVV10 force constants in VASP, 4 runs (99 to 102 atoms): 2,482 to 5,078 s each on 16 vCPUs (AMD EPYC, Intel Xeon).", "r²SCAN+rVV10 elastic constants in VASP, 6 runs (97 to 102 atoms): 3,405 to 9,690 s each on 16 vCPUs (AMD EPYC).", "HSE06 levels in VASP, 4 runs (99 to 102 atoms): 513 to 1,253 s each on 16 vCPUs (AMD EPYC).", "r²SCAN optical spectrum in VASP, 4 runs (99 to 102 atoms): 1,418 to 2,580 s each on 16 vCPUs (AMD EPYC)."]}